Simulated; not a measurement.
{"formula": "ZrRh2In2", "space_group": "P-3m1", "property": "Bader charges", "method": {"name": "r²SCAN, with Bader's analysis of the density", "program": "our DFT code", "known_error": "In our tests on over 100 crystals, our DFT code's and VASP's mean charges of an element differed by 0.01 e in the median, and by about 0.3 e at most, in perchlorates, where our DFT code's match a calculation with all the electrons."}, "notes": ["A Bader charge is not an oxidation state: in a salt it's usually smaller, and in an alloy it also counts how the atoms share the space.", "Our own script averages the atoms' charges, and gives any maximum of the density on a bond between two like atoms of a non-metal or metalloid to those atoms.", "Electrons between the atoms, as in an electride, count as an atom's unless the density has a maximum there."], "structure": {"cell": {"a": 4.503, "c": 5.548}, "sites": [["Zr", "1a", 0, 0, 0], ["Rh", "2d", "1/3", "2/3", 0.1523], ["In", "2d", "1/3", "2/3", 0.6446]], "relaxed_in": "r²SCAN", "starting_structure": "a calculated one from the Alexandria database"}, "values": {"mean_charges_e": {"Zr": 1.65, "Rh": -1.17, "In": 0.35}, "mean_basin_volumes_Å3": {"Zr": 14.5, "Rh": 21.3, "In": 20.1}}, "ground_state": {"method": "r²SCAN", "program": "our DFT code", "energy_above_hull_meV_per_atom": 74, "magnetic_order": "none"}, "run_times": {"this_property": ["Our DFT code, r²SCAN single point with Bader charges (5 atoms, 972 k-points): 10 s on 4 vCPUs (AMD EPYC)."]}}